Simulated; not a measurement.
{"formula": "Cs2TlCd2Cl7", "space_group": "I4/mmm", "property": "effective masses", "method": {"name": "r²SCAN+rVV10 without spin–orbit coupling or phonons, as the bare bands' conductivity masses, averaged over each edge's carriers at 300 K", "program": "The DFT code and BoltzTraP2 26.3.1", "known_error": "In our tests against HSE06 with spin–orbit coupling, r²SCAN's mean masses were 8% off for the electrons of 12 semiconductors and 13% off for the holes of nine, which were mostly too light."}, "notes": ["A carrier's mass is the harmonic mean over directions.", "The distance to the next band is the least at one k-point, among the states within 0.1 eV of the edge.", "Values are capped at 50 mₑ. A heavier mass is only rough, and the interpolation's noise can make it far too light.", "Coordinates of k are in the reciprocal axes of the conventional cell.", "The remaining notes are on the crystal's structure and ground state.", "Without spin–orbit coupling, the gap in r²SCAN+rVV10 of a halide of Tl or Pb is typically about 10% too narrow."], "values": {"electron_mass_mₑ": 0.49, "electron_masses_by_direction_mₑ": {"in the ab plane": 0.36, "along c": 2.0}, "electron_density_of_states_mass_mₑ": 0.58, "effective_density_of_conduction_states_at_300_K_per_cm3": 1.1e+19, "conduction_bottom_at": "Γ", "distance_to_the_next_conduction_band_eV": 1.12, "hole_mass_mₑ": 2.0, "hole_masses_by_direction_mₑ": {"in the ab plane": 1.3, "along c": "over 50"}, "hole_density_of_states_mass_mₑ": 10, "effective_density_of_valence_states_at_300_K_per_cm3": 8.2e+20, "valence_top_at": "zone-boundary point k = (0.5, 0, 0.5)", "distance_to_the_next_valence_band_eV": 0.02}, "structure": {"cell": {"a": 5.194, "c": 26.919}, "sites": [["Cs", "4e", 0, 0, 0.1799], ["Tl", "2a", 0, 0, 0], ["Cd", "4e", 0, 0, 0.4032], ["Cl", "2b", 0, 0, 0.5], ["Cl", "4e", 0, 0, 0.3076], ["Cl", "8g", 0, 0.5, 0.0903]], "relaxed_in": "r²SCAN+rVV10", "starting_structure": "a calculated one from the Alexandria database"}, "ground_state": {"method": "r²SCAN+rVV10", "program": "dft", "energy_above_hull_meV_per_atom": 27, "magnetic_order": "none"}, "notes_on_the_results": {"notes": ["Holes, whose edge lies at the zone-boundary point k = (0.5, 0, 0.5): 1.32 mₑ in the ab plane and 82 along c, with a harmonic mean of 1.96. Their density-of-states mass, with all bands and valleys, is 10.2 mₑ. At the edge's own wavevector, the next band lies 0.18 eV lower. Among the states within 0.1 eV of the edge, that vertical distance falls to about 0.02 eV."]}, "run_times": {"this_property": ["r²SCAN+rVV10 single point with band energies, 2 runs (12 atoms, 25 k-points): 9 s (bands at 1 k-point) and 17 s (bands at 22 k-points) on 4 vCPUs (Intel Xeon).", "r²SCAN+rVV10 single point with band energies, 5 runs (12 atoms, 25 k-points): from 11 s (bands at 246 k-points) to 31 s (bands at 133 k-points) on 16 vCPUs, summing to 1.8 min.", "BoltzTraP2, band interpolation and Boltzmann transport (12 atoms, 8 bands, 561 irreducible k-points): 10 s on 4 vCPUs (AMD EPYC).", "Together these used 30 vCPU-minutes."]}}